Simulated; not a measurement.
{"formula": "Al4SnO7", "space_group": "Pmn2_1", "property": "point defect", "of": {"defect": "Sn vacancy"}, "method": {"name": "r²SCAN supercell at one k-point, searched from several starting structures in PBEsol, corrected for its size, and set against HSE06's band edges", "program": "VASP 6.6.1, with our DFT code for the band edges and the permittivity, and pydefect 0.10.1 for the correction"}, "notes": ["Charges from +2 to −2 were calculated, in a supercell of 96 atoms whose images lie 10.4 Å apart. There, at one mean-value k-point, away from Γ, VASP relaxed 21 defect structures with PBEsol, and then, with r²SCAN, the best at each charge that the defect held. A relaxation stops, often at its first step in the second functional, once it is predicted to gain under 4 meV more in the first or 8 meV in the second, and that gain is counted. One that runs out of steps may have up to 50 meV left. The size correction (after Kumagai and Oba) uses a static permittivity of 5.7 to 8.5 by axis.", "The band edges are HSE06's, by our DFT code, 4.7 eV apart. Aligned by the mean electrostatic potential, HSE06's valence-band top lies 0.50 eV below r²SCAN's, and its conduction-band bottom 0.22 eV above r²SCAN's, whose gap is 3.95 eV with the supercell's settings. These values leave out spin–orbit coupling, which narrows the ground state's gap by 0.02 eV. Unless it is said below, a deep level stays put while those edges move, so its depth changes by that edge's shift.", "The remaining notes are on the crystal's structure and ground state.", "The gap in r²SCAN is typically 20 to 30% too narrow, by our tests."], "caution": "Some of these results are doubtful; see the notes after them.", "structure": {"cell": {"a": 12.64, "b": 5.177, "c": 4.966}, "sites": [["Al", "4b", 0.1207, 0.1699, 0], ["Al", "4b", 0.2443, 0.6732, 0.0139], ["Sn", "2a", 0, 0.6663, 0.3401], ["O", "2a", 0, 0.3104, 0.1005], ["O", "4b", 0.1237, 0.8375, 0.0835], ["O", "4b", 0.1479, 0.1957, 0.6646], ["O", "4b", 0.2199, 0.3643, 0.1676]], "relaxed_in": "r²SCAN", "starting_structure": "a calculated one from the Alexandria database"}, "values": {"stable_charges": null, "transition_levels": null, "formation_energy_with_fermi_level_at_valence_band_top_eV": null, "formation_energy_with_fermi_level_in_mid_gap_eV": null}, "ground_state": {"method": "r²SCAN", "program": "our DFT code", "energy_above_hull_meV_per_atom": 110, "magnetic_order": "none"}, "notes_on_the_results": {"notes": ["The defect's levels aren't settled, since at a charge of 0 the whole cell rearranged. Started from the same rearrangement, the perfect supercell gains nothing that matters in PBEsol, so the rearrangement is the defect's own, and reaches too far for this cell.", "The study goes on without counting those runs of the defect, so none of the numbers below is settled. As the Fermi level rises through the gap, the defect's charge goes from 0 to −1, then −2. (0/−1) isn't settled: at a charge of 0, a state that holds its hole may be missing. (−1/−2) lies 2.23 eV above the valence-band top and 2.44 eV below the conduction-band bottom: its hole traps itself on a single Sn (one with 3 O neighbours). That comes from the closed shell's own orbital, counted from the band edge, which avoids the self-interaction that spreads such a carrier. This level moves with that edge, so HSE06's shift is no part of its depth. It isn't known whether the defect can turn positive.", "At a charge of −2, its 3 nearest O (at first 2.20 Å away) move about 0.25 Å outwards. At a charge of −1 the defect has the trapped hole. 57% of its orbital is on one Sn, with 35% in all on four O nearby. The Sn's 3 bonds to O, of 2.21 Å, shorten by between 0.08 and 0.13 Å. The Sn moves 0.34 Å relative to those neighbours.", "Formation energy, not settled: 3.14 eV with the Fermi level in mid-gap (5.33 eV or less at the valence-band top and −1.53 eV at the conduction-band bottom), under the conditions of growth that favour the defect most, with a chemical potential, counted from the element at 0 K, of 0.00 eV for Sn, in equilibrium with elemental Sn. Where the energy is below zero, the defect would form until it had moved the Fermi level. These energies put the crystal 110 meV per atom above its competing phases of other formulas, so it is taken as level with them, which narrows the chemical potentials' range or fixes them.", "At a charge of −1 the defect can capture an electron from the conduction-band bottom, which frees 2.44 eV. Its luminescence isn't settled, since its levels aren't, so these numbers are only for information. The atoms then move, by 4.8 amu^½ Å in mass-weighted distance, and give 1.18 eV to phonons, so the emission peaks at 1.26 eV. Of that relaxation, 0.30 eV is the correction for the cell's size, mostly for the ions' polarisation beyond it. The motion and its forces are only those within the cell. By the forces that set off that motion, the phonons' mean energy is 63 meV, and so the Huang–Rhys factor is 19. That makes the band 0.64 eV wide at half its height in the cold, and 0.70 eV at 300 K. The two states' parabolas cross 0.34 eV up, which is the classical barrier to capture without light. Any error in HSE06's gap passes into these energies.", "At a charge of +2 and 0 at least one starting structure didn't settle, or rearranged the whole cell, and is left out. At a charge of 0 or above, the vacancy's holes can bond the anions around it in many ways. So further starting structures brought those anions together, or moved one towards the empty site. The most promising new structures, if any, were also relaxed in r²SCAN, and count where it finds them clearly lower. A still lower one isn't ruled out.", "These further numbers aren't settled. A state at a charge of +1 isn't counted, since this method can't put a further, loosely held hole on the same footing as the trapped first one. A state at a charge of 0 isn't counted, since the whole cell rearranged. If they are counted, then by r²SCAN's own states, at +1, 0, −1 and −2, without the trapped one, (+1/0) lies 0.35 eV above the valence-band top, and (0/−1) lies 0.89 eV above the valence-band top."], "on_the_method": {"known_error": "This sort of defect wasn't checked systematically, but donors' levels deeper than 0.1 eV were 0.4 eV from measured ones on average, and anion vacancies' 0.6 eV; formation energies were 0.5 eV off for Schottky and Frenkel pairs, nearly all in halides, and a like calculation of neutral oxygen vacancies was 0.8 eV off."}}, "run_times": {"this_property": ["Our DFT code, r²SCAN single point (24 atoms, 32 k-points): 14 s on 4 vCPUs (AMD EPYC).", "Our DFT code, HSE06 single point with band energies (24 atoms, 18 k-points, bands at 1 k-point): 74 s on 16 vCPUs (AMD EPYC).", "Our DFT code, r²SCAN single point with band energies (24 atoms, 64 k-points, bands at 4 k-points): 19 s on 4 vCPUs (AMD EPYC).", "Our DFT code, r²SCAN DFPT Γ-point phonons, permittivity and Born charges with their ground state (24 atoms, 32 k-points, further k-points of its own for the field's response): 62 s on 16 vCPUs (AMD EPYC).", "pydefect, finite-size charge corrections, 24 runs: 2 to 3 s each on 4 vCPUs, summing to 61 s.", "Its runs, timed or not, include those on the perfect crystal, and any on an element, but not those behind its hull of competing phases."]}}